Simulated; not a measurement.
{"formula": "NbVSi", "space_group": "Pnma", "property": "relaxed structure and formation energy", "method": {"name": "r²SCAN", "program": "dft", "known_error": "On alloys and other crystals with few anions or none in our tests, it missed measured formation enthalpies by 0.05 eV per atom and volumes by 1.5% on average. Its competing phases and elements may have used any of our builds. Put on one zero, their energies agreed within 0.13 meV per atom in nine of ten, but about one magnetic run in fifty ended in another state."}, "notes": ["A learned potential took the relaxation's first steps, and DFT finished it. No distortion of lower symmetry was looked for, except any that an order of spins or orbitals brings, so the crystal may be unstable against one.", "The hull is built from a list of measured and predicted phases of these elements, in the same method. Most of those were relaxed by a learned potential and then loosely by DFT, which in a few left the potential's cell as it was.", "In our tests the cohesive energies of 22 transition metals missed by 0.4 eV per atom on average, and a compound carries its elements' errors in proportion.", "The states at the Fermi level are averaged over about 0.1 eV.", "The formation energy is relative to bcc Nb, bcc V and diamond Si."], "values": {"formation_energy_eV_per_atom": -0.712, "energy_above_hull_meV_per_atom": 0, "cohesive_energy_eV_per_atom": 5.97, "band_gap_eV": 0.0, "states_at_fermi_level_per_eV_per_atom": 0.38, "unenhanced_sommerfeld_coefficient_mJ_per_K2_per_mol_of_atoms": 0.9, "density_g_per_cm3": 6.5, "volume_Å3_per_atom": 14.64, "magnetic_order": "none", "dimensions_of_bonding": 3, "is_polar": false, "nearest_neighbours_Å": {"V–Si": 2.44, "Nb–Si": 2.6}, "neighbours": {"Nb": "5 Si (2 at 2.60, 2 at 2.64 and 1 at 2.78 Å), 6 V at 2.85 to 3.27 Å and 4 Nb (2 at 3.22 and 2 at 3.40 Å)", "V": "4 Si (2 at 2.44, 1 at 2.52 and 1 at 2.54 Å), 2 V at 2.58 Å and 6 Nb at 2.85 to 3.27 Å", "Si": "4 V (2 at 2.44, 1 at 2.52 and 1 at 2.54 Å) and 5 Nb (2 at 2.60, 2 at 2.64 and 1 at 2.78 Å)"}, "shortest_distances_of_other_pairs_Å": {"Si–Si": 3.4}, "lowest_mixture_of_other_formulas": [{"formula": "Nb5Si3", "space_group": "I4/mcm", "share_of_atoms": 0.533, "formation_energy_eV_per_atom": -0.738, "structure_is_from": "the Materials Project"}, {"formula": "V3Si", "space_group": "Pm-3n", "share_of_atoms": 0.333, "formation_energy_eV_per_atom": -0.509, "structure_is_from": "the Materials Project"}, {"formula": "V5Si3", "space_group": "I4/mcm", "share_of_atoms": 0.133, "formation_energy_eV_per_atom": -0.622, "structure_is_from": "the Materials Project"}], "energy_above_that_mixture_meV_per_atom": -66}, "structure": {"cell": {"a": 6.535, "b": 3.397, "c": 7.916}, "sites": [["Nb", "4c", 0.0465, 0.25, 0.1686], ["V", "4c", 0.1291, 0.25, 0.5604], ["Si", "4c", 0.2526, 0.25, 0.862]], "relaxed_in": "r²SCAN", "before_relaxation": {"source": "a calculated one from the Open Quantum Materials Database", "space_group": "Pnma", "cell": {"a": 6.567, "b": 3.397, "c": 7.937}, "sites": [["Nb", "4c", 0.0461, 0.25, 0.1684], ["V", "4c", 0.1281, 0.25, 0.5605], ["Si", "4c", 0.2527, 0.25, 0.8618]]}}, "notes_on_the_results": {"notes": ["Another structure of this formula, one built by analogy with a form of NbMnSi, in space group P-62m, lies 50 meV per atom above the crystal.", "The relaxed crystal is itself among the listed phases, one from OQMD.", "No lower state came from starting with parallel or opposed spins."]}, "run_times": {"relaxation_and_ground_state": ["The learned potential PET-OMat, first guess at the structure, which DFT may not use (12 atoms): 10 s on 4 vCPUs (AMD EPYC).", "r²SCAN single point, 8 runs (12 atoms): from 12 s (60 k-points, spin-polarised) to 53 s (192 k-points, spin-polarised, light settings) on 4 vCPUs (AMD EPYC), summing to 3.5 min.", "r²SCAN single point, 4 runs: from 7 s (12 atoms, 192 k-points, spin-polarised, light settings) to 25 s (24 atoms, 120 k-points, spin-polarised, light settings) on 16 vCPUs (AMD EPYC), summing to 58 s.", "r²SCAN relaxation, 2 runs (12 atoms): 12 s (216 k-points, 6 steps) and 13 s (540 k-points, 4 steps) on 16 vCPUs (AMD EPYC).", "r²SCAN single point with band energies (12 atoms, 270 k-points, bands at 232 k-points): 11 s on 16 vCPUs (AMD EPYC).", "Together these used 40 vCPU-minutes."]}}